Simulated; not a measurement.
{"formula": "PbPaF6", "space_group": "Fm-3m", "property": "effective masses", "method": {"name": "r²SCAN without spin–orbit coupling or phonons, as the bare bands' conductivity masses, averaged over each edge's carriers at 300 K", "program": "The DFT code and BoltzTraP2 26.3.1", "known_error": "We have no test on magnets or on bands as narrow as its holes', whose masses depend strongly on the functional, and whose real carriers often hop as small polarons."}, "notes": ["The distance to the next band is the least at one k-point, among the states within 0.1 eV of the edge.", "A density-of-states mass is that of one band with both spins which would hold as many carriers.", "The moments are held in their order, which a real crystal may have lost at 300 K. Another order, even of nearly the same energy, can halve or double a heavy mass.", "Values are capped at 50 mₑ. A heavier mass is only rough, and the interpolation's noise can make it far too light.", "In reality an actinide's 5f bands are much changed by spin–orbit coupling and by correlation, which are left out, so the figures for any edge that is made of them are only a rough guide.", "The remaining notes are on the crystal's structure and ground state.", "Few compounds of Pa have been made, so a missing competing phase is likelier than usual.", "A partly filled 5f shell has several states in r²SCAN, and a calculation can end in one that is up to 0.1 eV per atom above the lowest, with another gap and another ranking of the magnetic orders.", "r²SCAN puts the filled 5f levels of protactinium too high and the empty ones too low, so the real gap may be much wider than r²SCAN's, as it was by 1.5 to 2 eV in our tests of three dioxides.", "With spin–orbit coupling a gap in r²SCAN is usually too narrow, so it needn't be nearer the real one than the gap without.", "r²SCAN can choose the wrong magnetic order, or give one to a crystal that really has none."], "caution": "Some of these results are doubtful; see the notes after them.", "values": {"electron_mass_mₑ": 2.1, "electron_density_of_states_mass_mₑ": 3.7, "effective_density_of_conduction_states_at_300_K_per_cm3": 1.8e+20, "conduction_bottom_at": "X", "distance_to_the_next_conduction_band_of_its_spin_eV": 0.0, "distance_to_the_conduction_bottom_of_the_other_spin_eV": 0.31, "hole_mass_mₑ": "over 50", "hole_density_of_states_mass_mₑ": 30, "effective_density_of_valence_states_at_300_K_per_cm3": 4.2e+21, "valence_top_at": "W", "distance_to_the_next_valence_band_of_its_spin_eV": "over 3", "distance_to_the_valence_top_of_the_other_spin_eV": "over 3"}, "structure": {"cell": {"a": 9.316}, "sites": [["Pb", "4a", 0, 0, 0], ["Pa", "4b", 0.5, 0.5, 0.5], ["F", "24e", 0.2636, 0, 0]], "relaxed_in": "r²SCAN", "starting_structure": "a calculated one from the Open Quantum Materials Database"}, "ground_state": {"method": "r²SCAN", "program": "dft", "energy_above_hull_meV_per_atom": 72, "magnetic_order": "ferromagnetic", "kind_of_order_is_decided_in_this_method": false}, "notes_on_the_results": {"notes": ["Spin–orbit coupling, which is left out, takes much of r²SCAN's gap, so the real masses may be far from these, and even several times lighter.", "The valence band comes within 0.02 eV of its top at X too.", "Holes, whose edge lies at W: 1100 mₑ in all directions. Their band comes within 0.02 eV of that edge at X, where the gap counts as direct. Their density-of-states mass, that of one band with both spins which would hold as many carriers as all their valleys do, is 30.5 mₑ. At the edge's own wavevector, the next band of its spin lies 4.55 eV lower. Among the states within 0.1 eV of the edge, that vertical distance falls to about 4.04 eV. The other spin's edge lies about 3.95 eV lower.", "The gap of these bands, 1.58 eV, is well under HSE06's, 3.53, so their edges may be other states than the real ones, or have other shapes.", "The remaining notes are on the crystal's structure and ground state.", "The ground state's moments on protactinium are the spins alone, without the orbital moments that spin–orbit coupling brings. The real moments on protactinium, and their order, may be quite different, or they may vanish.", "The magnetic order is undecided, since the lowest states are too close to rank with confidence.", "The gap depends on the order: in r²SCAN and on the same k-points, another state, with opposed spins and no net moment, has a gap that is 0.13 eV wider."]}, "run_times": {"this_property": ["r²SCAN single point with band energies, 2 runs (8 atoms, 6×6×6 k-mesh, spin-polarised): 10 s (bands at 1 k-point) and 13 s (bands at 20 k-points) on 4 vCPUs (Intel Xeon).", "r²SCAN single point with band energies, 4 runs (8 atoms, 6×6×6 k-mesh, spin-polarised): from 9 s to 13 s (both of those: bands at 320 k-points) on 16 vCPUs, summing to 44 s.", "BoltzTraP2, band interpolation and Boltzmann transport (8 atoms, 11 bands, 259 irreducible k-points): 7 s on 4 vCPUs (Intel Xeon).", "Together these used 14 vCPU-minutes."]}}